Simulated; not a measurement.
{"formula": "SrPdGa4", "space_group": "Pmma", "property": "optical response and colour of a metal", "method": {"name": "r²SCAN", "program": "dft", "known_error": "In our tests on 21 metals, its reflectance near 633 nm missed the measured one by 4 percentage points in the median, but by 19 to 28 in copper, TiN and AuAl₂, and in an earlier test by 38 in VN."}, "notes": ["The spectrum is that of independent particles, without local fields or spin–orbit coupling. The free electrons' damping isn't calculated, but taken as 0.1 eV. The transitions between bands are smeared by 0.1 eV, and their lifetimes, which would smooth peaks and dips, are left out.", "A reflectance is a flat surface's at normal incidence, and the colour is that of its mirror reflection in daylight. They and ε are means over polarisations. The film is free-standing and has that mean ε, and the sunlight is AM1.5G. The sphere is far smaller than the wavelength, and a value for a range is a mean over photon energy.", "The lowest plasmon is taken as the first energy at which ε₁ rises through zero with an ε₂ under 2, or under 5 if that zero is sharp. The strongest peak of energy loss can lie far higher. Over 8 eV ε₁ often grazes zero, so the plasmon can be many eV wide, and another zero could have counted. Its energy hasn't been tested against measurement."], "caution": "The crystal's structure or ground state is in some doubt; see the notes after the results.", "structure": {"cell": {"a": 7.827, "b": 4.101, "c": 7.523}, "sites": [["Sr", "2e", 0.25, 0, 0.3945], ["Pd", "2e", 0.25, 0, 0.8148], ["Ga", "2a", 0, 0, 0], ["Ga", "2f", 0.25, 0.5, 0.0623], ["Ga", "4j", 0.059, 0.5, 0.7168]], "relaxed_in": "r²SCAN", "starting_structure": "a calculated one from the Alexandria database"}, "values": {"unscreened_plasma_energy_of_free_electrons_eV": 4.59, "least_unscreened_plasma_energy_over_polarisations_eV": 4.24, "polarisation_of_plasmon_and_onset": "along b", "lowest_plasmon_eV": 13.44, "interband_onset_eV": null, "reflectance_percent": {"450 nm": 66, "550 nm": 63, "633 nm": 62, "650 nm": 63}, "permittivity_at_633_nm": {"ε1": -6.7, "ε2": 28}, "interband_ε2": {"0.5 eV": 37, "0.75 eV": 31, "1 eV": 34, "1.25 eV": 42, "1.5 eV": 37, "2 eV": 27, "3 eV": 14, "5 eV": 5.8}, "plasmonic_quality_−ε1/ε2_at_633_nm": 0.24, "colour_CIELAB": {"L*": 84, "a*": -1, "b*": -2, "C*": 2}, "sunlight_absorbed_by_an_opaque_piece_percent": 36, "daylight_through_a_10_nm_film_percent": 16, "width_of_hyperbolic_range_eV": 0.0, "absorption_of_a_small_sphere_in_water_um2_per_um3": {"400 to 700 nm": 12, "700 to 1350 nm": 3.9}, "mean_interband_ε2_from_800_to_2500_nm": 36}, "ground_state": {"method": "r²SCAN", "program": "dft", "energy_above_hull_meV_per_atom": 114, "magnetic_order": "none"}, "notes_on_the_results": {"notes": ["The free electrons' plasma energy is 4.59 eV (4.6 along a, 4.9 along b and 4.2 along c). The plasmon is given for light polarised along b, where the crystal conducts best. That polarisation's ε₁ first rises through zero at 1.00 eV, but with an ε₂ of 29 that is too damped to count as a plasmon. The lowest zero that is sharp, or has little loss, is the plasmon at 13.44 eV.", "Up to 8 eV, the mean ε₂ of the transitions between bands has a local peak of 42 at 1.3 eV. For light polarised along b, the ε₂ of the transitions between bands is already over 1 at 0.3 eV, the lowest energy that is looked at, so no onset is given. A clear window, in which it stays under 1 just above the plasmon, is looked for only where the plasmon lies under 5 eV.", "At 633 nm, by axis, ε is −15 + 34i along a, 1.3 + 21i along b and −6.1 + 28i along c. Depending on the polarisation, it reflects 71% along a, 54% along b and 63% along c, a contrast of 17 points.", "The absorption of a small sphere of it in water has no strong, clear peak between 0.5 and 5 eV, but rises to 92 μm² per μm³ by 5 eV. The sphere's plasmon needs ε₁ near −3.5 and a small ε₂.", "From 1.83 eV to 2.34 eV, ε₁ is negative for one polarisation and positive for another, and that is the widest of several such stretches. But to count as hyperbolic it has to be larger in size than ε₂ in both, and no such range is 0.05 eV wide. Within that stretch it comes nearest at 2.16 eV, where ε is −15 + 27i along a, 4.7 + 23i along b and −6.8 + 27i along c.", "The remaining notes are on the crystal's structure and ground state.", "Another structure of this formula, one built by analogy with a form of SrPdIn₄, in space group Cmcm, lies 24 meV per atom below the crystal."]}, "run_times": {"this_property": ["r²SCAN single point with independent-particle optics (12 atoms, 270 k-points, 135-point k-mesh for the optics, 172 bands, k·p interpolation between the k-points): 2.3 min on 4 vCPUs (AMD EPYC)."]}}